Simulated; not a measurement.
{"formula": "KSnF3", "space_group": "P-1", "property": "electric field gradients and quadrupole couplings", "method": {"name": "r²SCAN", "program": "dft", "known_error": "In our tests on 74 crystals, 83 quadrupole couplings of various elements lay typically 10% from the measured ones, and within 25% four times in five, though small ones can be far off."}, "notes": ["The gradients are for atoms at rest. Vzz is the tensor's principal value of largest size. A coupling is the size of eQVzz/h, for the isotope's tabulated quadrupole moment Q (Stone, IAEA, INDC(NDS)-0833, 2021). A site's number counts its element's sites in the structure's order.", "Spin–orbit coupling is left out, which can move the gradients at and beside Sn. In our tests it moved some heavy elements' by next to nothing, and Bi's in Bi₂Se₃ by over half.", "The remaining notes are on the crystal's structure and ground state.", "The gap of a halide in r²SCAN is typically 25 to 35% too narrow, by our tests."], "caution": "Some of these results are doubtful; see the notes after them.", "values": {"sites": {"K1": {"Vzz_1e21_V_per_m2": -0.72, "asymmetry": 0.88, "Vzz_axis": "towards a neighbouring F", "isotope": "39K", "quadrupole_coupling_size_MHz": 1.05, "highest_NQR_line_MHz": 0.591}, "K2": {"Vzz_1e21_V_per_m2": -2.06, "asymmetry": 0.75, "Vzz_axis": "at 21° to its shortest bond (to F)", "isotope": "39K", "quadrupole_coupling_size_MHz": 3.0, "highest_NQR_line_MHz": 1.63}, "K3": {"Vzz_1e21_V_per_m2": 1.3, "asymmetry": 0.99, "isotope": "39K", "quadrupole_coupling_size_MHz": 1.89, "highest_NQR_line_MHz": 1.09}, "K4": {"Vzz_1e21_V_per_m2": 0.97, "asymmetry": 0.91, "Vzz_axis": "at 81° to its shortest bond (to F)", "isotope": "39K", "quadrupole_coupling_size_MHz": 1.42, "highest_NQR_line_MHz": 0.799}, "Sn1": {"Vzz_1e21_V_per_m2": -26.2, "asymmetry": 0.14}, "Sn2": {"Vzz_1e21_V_per_m2": -25.7, "asymmetry": 0.25}, "Sn3": {"Vzz_1e21_V_per_m2": -26.9, "asymmetry": 0.25}, "Sn4": {"Vzz_1e21_V_per_m2": -24.0, "asymmetry": 0.1}, "F1": {"Vzz_1e21_V_per_m2": 6.14, "asymmetry": 0.48}, "F2": {"Vzz_1e21_V_per_m2": 7.72, "asymmetry": 0.19}, "F3": {"Vzz_1e21_V_per_m2": 8.77, "asymmetry": 0.05}, "F4": {"Vzz_1e21_V_per_m2": 8.36, "asymmetry": 0.26}, "F5": {"Vzz_1e21_V_per_m2": 6.76, "asymmetry": 0.43}, "F6": {"Vzz_1e21_V_per_m2": 8.53, "asymmetry": 0.16}, "F7": {"Vzz_1e21_V_per_m2": 5.58, "asymmetry": 0.57}, "F8": {"Vzz_1e21_V_per_m2": 7.75, "asymmetry": 0.1}, "F9": {"Vzz_1e21_V_per_m2": 8.06, "asymmetry": 0.17}, "F10": {"Vzz_1e21_V_per_m2": 7.74, "asymmetry": 0.24}, "F11": {"Vzz_1e21_V_per_m2": 5.46, "asymmetry": 0.57}, "F12": {"Vzz_1e21_V_per_m2": 8.45, "asymmetry": 0.2}}}, "structure": {"cell": {"a": 7.997, "b": 9.964, "c": 10.246, "alpha": 80.92, "beta": 72.6, "gamma": 73.89}, "sites": [["K", "2i", 0.0451, 0.3815, 0.3612], ["K", "2i", 0.2391, 0.5193, 0.9889], ["K", "2i", 0.244, 0.0102, 0.4895], ["K", "2i", 0.4468, 0.6506, 0.6086], ["Sn", "2i", 0.0378, 0.1215, 0.1449], ["Sn", "2i", 0.2326, 0.248, 0.7454], ["Sn", "2i", 0.2909, 0.7142, 0.257], ["Sn", "2i", 0.4736, 0.8557, 0.8701], ["F", "2i", 0.0508, 0.6343, 0.2341], ["F", "2i", 0.0623, 0.324, 0.0792], ["F", "2i", 0.0877, 0.8633, 0.3602], ["F", "2i", 0.1119, 0.8131, 0.6665], ["F", "2i", 0.2297, 0.778, 0.8951], ["F", "2i", 0.2413, 0.2743, 0.5429], ["F", "2i", 0.2444, 0.1389, 0.2463], ["F", "2i", 0.2632, 0.5767, 0.4273], ["F", "2i", 0.2671, 0.4455, 0.7401], ["F", "2i", 0.42, 0.3545, 0.1663], ["F", "2i", 0.4541, 0.7856, 0.3582], ["F", "2i", 0.4463, 0.9056, 0.6745]], "relaxed_in": "r²SCAN", "starting_structure": "a measured one from the Crystallography Open Database"}, "ground_state": {"method": "r²SCAN", "program": "dft", "energy_above_hull_meV_per_atom": 0, "magnetic_order": "none"}, "notes_on_the_results": {"notes": ["Where the asymmetry is near 1, Vzz's sign and axis say little."]}, "run_times": {"this_property": ["r²SCAN single point with electric field gradients (40 atoms, 60 k-points): 32 s on 16 vCPUs (AMD EPYC)."]}}